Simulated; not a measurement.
{"material": "amorphous SiO₂/largely crystalline HfO₂ with an oxide layer of 50% Al and 50% Mg, at 3.6×10¹⁴ cations/cm²", "family": "thinner and thicker dipole layers between amorphous silica and largely crystalline hafnia", "design": {"dopant": "Mg", "codopant": "Al", "share": 50, "cations": 4}, "added_cations_1e14_per_cm2": {"Al": 1.81, "Mg": 1.81}, "method": "Learned potentials made this structure. NEP89 quenched the two films, and PET-MAD relaxed them, and then, with every mass set to 25 u, melted the middle of the stack at 5000 K, held it at 3200 K for 4.5 ps, cooled it to 1400 K in 9 ps and then to 100 K, and relaxed it. r²SCAN at 500 eV (PAW, Γ point, dipole correction) then relaxed it for up to 12 steps, towards 0.12 eV/Å. Atoms tagged 0 stayed where the potentials put them, and those tagged 2 moved as one body. The undoped stacks' and crystalline oxides' values were calculated beforehand in the DFT code, with the same PAW files. A threshold shift is the vacuum step of a blank, which is the same stack with a layer of HfO₂, less this stack's. The blank's layer has as many cations as this one. What HSE06 adds to the blank is taken from a blank with eight. No cell was tested for whether bonds still join the silica to the hafnia.", "check_against_measurements": "At this dose the method failed its check. With La, Al and Y, mean shifts from the blank were 0.165 V off, where predicting no shift gives 0.166, though the three came out in the measured order. From the stack with no layer, which wasn't the check's zero, they were 0.05 V off. The measured values were interpolated or scaled from other doses, and the other elements and quantities are unchecked at this one. Measured with Al alone, in other stacks: +40 mV for each 10¹⁴/cm² (Suarez-Segovia et al., IEEE Electron Device Letters), and +0.12 V for 0.56 nm of its oxide (Zheng et al., IEEE Transactions on Electron Devices, 2022). Measured with Mg alone, in other stacks: −0.2 V (Ritzenthaler et al., ICICDT 2015) and −0.5 V (Sato et al., VLSI Symposium 2008), both at unknown doses.", "limits": "There is no silicon channel, gate metal or fixed charge, and the layer was put at the interface by hand. The potentials have no explicit long-range electrostatics. PET-MAD's energies favour large dipoles more than r²SCAN's do, so it probably exaggerates differences between layers. The slab's free faces can set its gap. The melt's height is fixed by an assumed volume for each oxide, which the added thickness mostly repeats.", "note": "This is one small glass. Its step scatters from glass to glass by 0.6 to 1.2 V, depending on the layer, so only the mean of many is a prediction. A state's shares are as the DFT code divides it among the atoms, and another division would give other shares.", "zero_of_the_shifts": "The blank only adds HfO₂ to HfO₂, which should shift nothing, yet its vacuum step lies 0.21 ± 0.05 V from that of the stack with no layer, for an unknown cause. So the zero of these shifts is unsure by about that much, and those from the blank were mostly more negative than the measured ones. This layer's mean shift is negative from the blank and positive from the stack with no layer, so the calculation doesn't show which way it moves a threshold.", "threshold_shift_of_all_cells_V": {"mean": -0.054, "standard_error": 0.075, "cells": 126, "mean_from_the_stack_with_no_layer": 0.156}, "left_out_of_the_mean_because": "the gap was under 0.2 eV", "r2SCAN": {"vacuum_step_hafnia_less_silica_eV": -3.716, "slab_gap_eV": 0.064, "highest_filled_state_shares": {"O": 0.94, "Si": 0.06, "Hf": 0.0, "Al": 0.0, "Mg": 0.0}, "lowest_empty_state_shares": {"O": 0.4, "Si": 0.0, "Hf": 0.6, "Al": 0.0, "Mg": 0.0}, "threshold_shift_V": 2.341, "largest_force_left_eV_per_angstrom": 0.115, "dopants": {"Al": {"effective_coordination_number": 4.15, "oxygen_bond_angstrom": 1.795, "share_of_its_oxygens_on_Si": 0.44, "share_of_its_oxygens_on_Hf": 0.56}, "Mg": {"effective_coordination_number": 4.61, "oxygen_bond_angstrom": 2.064, "share_of_its_oxygens_on_Si": 0.44, "share_of_its_oxygens_on_Hf": 0.67}}, "Si_O_Si_bridges": 44, "oxygens_on_one_Si": 8, "O_O_bonds": 0}, "structure_from_the_learned_potentials": {"cell_angstrom": [10.5, 10.5, 27.0], "elements": "O O O O Si O O Si O O O Si O O Si O O Si O O O O O O O O O O Si O Si O Si O O Si O Si O O O O Si O Si O O Si O O Si Si Si O O Si O O O O O Si Si O Si Si O Si Si Si O O O O O O O O O O Hf Hf Hf Hf Hf O Hf O O Hf Hf O O O O O O O O Hf O O O Hf Hf O Hf O O Hf Hf O Hf O O Hf O O O O O O Hf O O Hf Hf Hf O O Hf Hf Hf O Hf O O O O O O O O O O O Al Mg O Mg Al O O", "tags": "010000101011000010001100101101100111011101101010101010001111111000110110212121212221211122121222221122121221111222212111122112112111222211111221111111111", "positions_angstrom": [[1.927, 1.31, 7.508], [8.146, 8.467, 12.213], [3.949, 4.829, 5.736], [0.362, 1.265, 5.387], [1.901, 1.433, 5.875], [4.692, 8.739, 5.252], [7.785, 4.908, 12.466], [2.369, 4.428, 5.866], [1.186, 1.402, 11.967], [0.579, 6.617, 7.31], [0.25, 5.254, 9.46], [6.394, 5.193, 11.683], [9.398, 4.539, 7.087], [5.057, 4.369, 7.937], [8.849, 8.543, 5.932], [2.846, 0.21, 5.36], [1.439, 9.413, 12.128], [0.757, 1.27, 8.624], [10.086, 7.746, 5.211], [2.122, 8.178, 5.731], [9.649, 10.478, 11.357], [9.647, 4.497, 14.176], [7.41, 8.107, 5.299], [7.438, 3.297, 8.313], [4.732, 3.155, 9.982], [5.612, 6.641, 6.546], [4.807, 7.865, 9.409], [3.74, 5.736, 10.553], [5.364, 5.053, 6.506], [10.172, 3.532, 11.845], [3.954, 4.168, 11.02], [6.166, 9.104, 7.37], [8.04, 3.655, 6.836], [2.45, 3.62, 11.392], [8.593, 6.623, 9.814], [8.941, 8.079, 9.104], [9.86, 1.13, 7.819], [0.714, 10.468, 11.171], [8.407, 10.483, 14.078], [0.712, 2.551, 9.632], [2.357, 2.89, 5.313], [8.046, 9.285, 9.705], [8.926, 3.82, 12.864], [6.804, 4.389, 6.025], [1.015, 2.887, 11.184], [1.598, 4.3, 7.322], [3.729, 8.14, 11.87], [5.981, 8.136, 6.063], [7.214, 0.439, 11.758], [1.528, 5.65, 5.112], [7.421, 1.002, 13.276], [9.491, 1.085, 6.232], [6.015, 3.76, 9.084], [8.904, 10.156, 5.78], [3.611, 9.394, 7.558], [0.962, 7.053, 5.793], [5.088, 4.312, 12.238], [10.474, 8.004, 9.801], [0.066, 6.302, 11.967], [1.133, 0.043, 9.628], [6.68, 4.744, 10.165], [8.19, 9.747, 11.249], [4.538, 7.158, 10.827], [8.875, 8.168, 7.506], [4.966, 9.235, 8.449], [0.256, 5.11, 7.825], [5.9, 6.734, 11.644], [10.156, 6.474, 10.402], [3.306, 9.262, 5.959], [2.708, 8.763, 12.936], [5.157, 10.472, 9.423], [8.444, 2.309, 6.012], [2.594, 6.516, 21.826], [2.633, 0.175, 18.169], [2.59, 1.266, 21.829], [4.418, 0.134, 16.11], [6.092, 8.956, 21.885], [9.737, 0.504, 18.079], [4.339, 1.306, 19.875], [3.146, 10.004, 13.943], [9.593, 5.145, 20.355], [4.342, 2.559, 21.459], [0.844, 7.808, 21.457], [9.558, 4.264, 16.19], [7.841, 7.809, 21.456], [0.897, 0.301, 15.832], [0.698, 6.764, 17.748], [2.799, 2.684, 17.578], [7.842, 1.309, 19.874], [0.843, 2.558, 21.458], [1.098, 1.415, 17.624], [2.593, 8.956, 21.888], [2.889, 2.129, 14.464], [0.844, 4.03, 20.069], [0.838, 1.307, 19.873], [2.593, 3.707, 21.886], [9.591, 6.513, 21.827], [7.84, 6.558, 19.872], [4.837, 2.612, 15.876], [0.647, 6.27, 13.933], [6.091, 6.515, 21.827], [9.593, 3.704, 21.88], [1.154, 8.465, 16.904], [2.595, 10.395, 20.36], [9.863, 9.374, 16.273], [6.092, 1.266, 21.829], [6.092, 5.145, 20.356], [0.652, 3.07, 16.45], [9.572, 5.268, 18.185], [7.849, 6.593, 17.792], [4.385, 1.421, 17.755], [7.842, 9.281, 20.069], [6.092, 10.395, 20.359], [9.593, 8.953, 21.88], [6.093, 3.707, 21.884], [7.75, 1.177, 17.774], [4.34, 6.556, 19.87], [8.111, 2.771, 16.552], [6.235, 7.742, 17.792], [2.508, 5.816, 18.111], [6.097, 5.263, 18.248], [4.342, 4.029, 20.07], [4.342, 7.807, 21.457], [9.644, 8.144, 14.723], [7.872, 10.062, 16.6], [7.843, 2.559, 21.458], [5.921, 9.153, 16.401], [6.21, 3.927, 16.674], [4.342, 9.279, 20.07], [4.075, 8.073, 16.554], [2.834, 3.719, 15.693], [4.384, 6.504, 17.674], [9.594, 10.394, 20.357], [0.846, 9.281, 20.07], [2.593, 5.144, 20.357], [7.842, 4.031, 20.068], [6.01, 0.042, 18.216], [6.715, 8.324, 14.866], [7.699, 5.331, 16.207], [9.336, 7.918, 17.68], [1.988, 4.88, 14.362], [9.593, 1.262, 21.83], [0.841, 6.556, 19.872], [6.094, 2.553, 18.109], [2.047, 7.667, 13.926], [8.167, 2.463, 13.275], [4.422, 1.217, 14.661], [2.695, 9.386, 16.062], [5.954, 1.096, 13.925], [1.574, 0.825, 13.903], [8.135, 8.711, 13.909], [4.435, 5.038, 16.269], [0.25, 5.936, 16.0]]}, "structure_after_r2SCAN": {"cell_angstrom": [10.5, 10.5, 27.0], "elements": "O O O O Si O O Si O O O Si O O Si O O Si O O O O O O O O O O Si O Si O Si O O Si O Si O O O O Si O Si O O Si O O Si Si Si O O Si O O O O O Si Si O Si Si O Si Si Si O O O O O O O O O O Hf Hf Hf Hf Hf O Hf O O Hf Hf O O O O O O O O Hf O O O Hf Hf O Hf O O Hf Hf O Hf O O Hf O O O O O O Hf O O Hf Hf Hf O O Hf Hf Hf O Hf O O O O O O O O O O O Al Mg O Mg Al O O", "tags": "010000101011000010001100101101100111011101101010101010001111111000110110212121212221211122121222221122121221111222212111122112112111222211111221111111111", "positions_angstrom": [[1.927, 1.31, 7.508], [7.99, 8.544, 12.056], [3.949, 4.829, 5.736], [0.362, 1.265, 5.387], [1.901, 1.433, 5.875], [4.692, 8.739, 5.252], [7.737, 4.9, 12.469], [2.369, 4.428, 5.866], [1.1, 1.471, 11.9], [0.579, 6.617, 7.31], [0.258, 5.278, 9.459], [6.357, 5.191, 11.65], [9.398, 4.539, 7.087], [5.057, 4.369, 7.937], [8.849, 8.543, 5.932], [2.846, 0.21, 5.36], [1.445, 9.544, 12.174], [0.757, 1.27, 8.624], [10.086, 7.746, 5.211], [2.122, 8.178, 5.731], [9.628, 10.454, 11.334], [9.744, 4.603, 14.03], [7.41, 8.107, 5.299], [7.438, 3.297, 8.313], [4.766, 3.102, 9.971], [5.612, 6.641, 6.546], [4.801, 7.713, 9.234], [3.736, 5.666, 10.482], [5.364, 5.053, 6.506], [10.145, 3.617, 11.722], [3.961, 4.124, 10.969], [6.166, 9.104, 7.37], [8.04, 3.655, 6.836], [2.451, 3.601, 11.353], [8.604, 6.689, 9.83], [8.941, 8.137, 9.086], [9.86, 1.13, 7.819], [0.677, 10.51, 11.139], [8.597, 10.434, 13.983], [0.696, 2.589, 9.57], [2.357, 2.89, 5.313], [8.069, 9.394, 9.591], [8.95, 3.874, 12.79], [6.804, 4.389, 6.025], [0.995, 2.943, 11.105], [1.598, 4.3, 7.322], [3.632, 8.076, 11.669], [5.981, 8.136, 6.063], [7.275, 0.598, 11.722], [1.528, 5.65, 5.112], [7.58, 1.013, 13.262], [9.491, 1.085, 6.232], [6.02, 3.744, 9.062], [8.904, 10.156, 5.78], [3.611, 9.394, 7.558], [0.962, 7.053, 5.793], [5.07, 4.288, 12.218], [10.491, 8.063, 9.752], [0.148, 6.404, 11.897], [1.141, 0.056, 9.624], [6.678, 4.739, 10.149], [8.118, 9.845, 11.125], [4.529, 7.107, 10.669], [8.875, 8.168, 7.506], [4.966, 9.235, 8.449], [0.256, 5.11, 7.825], [5.839, 6.721, 11.605], [10.185, 6.538, 10.336], [3.306, 9.262, 5.959], [2.799, 8.835, 12.77], [5.177, 10.299, 9.56], [8.444, 2.309, 6.012], [2.677, 6.545, 21.594], [2.711, 0.224, 17.998], [2.673, 1.296, 21.597], [4.412, 0.098, 15.923], [6.175, 8.985, 21.652], [9.823, 0.532, 17.856], [4.422, 1.335, 19.642], [3.396, 10.095, 13.667], [9.676, 5.174, 20.122], [4.425, 2.588, 21.226], [0.926, 7.837, 21.224], [9.662, 4.289, 16.013], [7.924, 7.838, 21.224], [0.981, 0.3, 15.577], [0.777, 6.83, 17.539], [2.869, 2.701, 17.344], [7.924, 1.338, 19.642], [0.925, 2.587, 21.225], [1.187, 1.402, 17.363], [2.676, 8.985, 21.656], [2.988, 2.123, 14.244], [0.927, 4.059, 19.836], [0.921, 1.336, 19.64], [2.675, 3.736, 21.654], [9.674, 6.542, 21.594], [7.922, 6.587, 19.64], [4.911, 2.594, 15.674], [0.764, 6.361, 13.804], [6.173, 6.544, 21.594], [9.675, 3.733, 21.648], [1.216, 8.523, 16.698], [2.677, 10.424, 20.127], [9.91, 9.413, 15.996], [6.175, 1.295, 21.597], [6.175, 5.174, 20.123], [0.738, 3.07, 16.205], [9.646, 5.306, 17.974], [7.916, 6.628, 17.538], [4.448, 1.432, 17.506], [7.925, 9.31, 19.836], [6.175, 10.424, 20.127], [9.676, 8.982, 21.648], [6.176, 3.736, 21.651], [7.832, 1.201, 17.55], [4.423, 6.585, 19.637], [8.23, 2.794, 16.372], [6.294, 7.765, 17.607], [2.592, 5.859, 17.902], [6.194, 5.27, 18.017], [4.425, 4.058, 19.837], [4.425, 7.836, 21.224], [9.744, 8.091, 14.5], [7.94, 10.07, 16.432], [7.925, 2.588, 21.225], [5.977, 9.173, 16.212], [6.304, 3.917, 16.433], [4.425, 9.308, 19.838], [4.171, 8.029, 16.293], [2.948, 3.712, 15.451], [4.471, 6.494, 17.434], [9.677, 10.423, 20.125], [0.929, 9.31, 19.838], [2.675, 5.173, 20.124], [7.924, 4.06, 19.835], [6.073, 0.062, 17.992], [6.855, 8.272, 14.769], [7.789, 5.346, 15.99], [9.403, 7.948, 17.421], [2.114, 4.969, 14.188], [9.675, 1.291, 21.597], [0.924, 6.584, 19.64], [6.174, 2.571, 17.884], [2.166, 7.868, 13.935], [8.302, 2.489, 13.328], [4.478, 1.109, 14.415], [2.746, 9.199, 15.638], [6.156, 0.98, 14.018], [1.654, 0.836, 13.702], [8.205, 8.668, 13.729], [4.532, 5.026, 16.057], [0.37, 5.958, 15.832]]}, "run_times": ["melt and quench of 2 cells with the learned potential PET-MAD, 64 runs (153 atoms): 1,910 to 5,342 s each on 4 vCPUs (AMD EPYC, Intel Xeon).", "r²SCAN relaxation, 128 runs (153 atoms): 105 to 599 s each on 16 vCPUs (AMD EPYC, Intel Xeon).", "HSE06 single point, 3 runs (153 atoms): 315 to 392 s each on 16 vCPUs (AMD EPYC)."]}